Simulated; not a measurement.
{"series": "RhCl(CO)2* → RhCl(CO)* + CO* on Rh(211)", "what_changes": "the layer that covers the face", "about": "These values are gathered from the members' own records, and the series may have further members that aren't given here. A pair of members is compared in the methods that have both. The methods disagree on it if two put it in opposite orders, each by more than any stated margin, and it's otherwise too close to tell if one is within that margin. Signs are counted likewise. A percentage is null where the mean size is within the margin. Agreement between methods doesn't show that they're right.", "quantities": [{"quantity": "the top above the free molecule, in eV", "methods_and_checks": ["Plane-wave PAW DFT. rev-vdW-DF2 made the structures and vibrations, from starts that learned potentials proposed, and r²SCAN+rVV10, optB88-vdW and RPBE are single points on those structures. optB88-vdW is close kin to rev-vdW-DF2, so their agreement shows little. RPBE has no dispersion, so it binds large fragments too weakly, to the slab and to each other. A star marks what is adsorbed. Energies are electronic, with no zero-point energy unless they say so. PET-MAD ran with D3 dispersion. A covered cell keeps its whole layer, and no barrier to getting through that is counted. Against 15 barriers of small molecules on Ru, Rh, Ir and NiAl, derived from measurements (three are those of functionals that match molecular beams, one of them RPBE), the mean absolute error was 0.41 eV (46% of the mean size) in rev-vdW-DF2, 0.50 (55%) in r²SCAN+rVV10, 0.35 (39%) in optB88-vdW and 0.16 (18%) in RPBE. On average rev-vdW-DF2 put the 7 from the gas 0.56 eV (77%) too low, the 5 splittings on the surface 0.29 eV (31%) too low and the 3 recombinations 0.28 eV (22%) too high. In rev-vdW-DF2, 29 differences between them of over 0.2 eV (0.87 on average) were 58% off, and 86% had the right sign. So rev-vdW-DF2 missed our pass mark (0.2 eV and 25%, with differences under 50% off and 85% right in sign). RPBE met it. Trends between faces are barely tested. No measured case had a halogen, a precursor or a large ligand, or was on Mo or a silicide. That check is of clean faces. Among spectators only two values were checked, water's binding among O on Ru and CO's barrier to burning among O on Rh (with 0.44 of a layer, against the measured 0.5), and the mean absolute error was 0.18 eV (20% of the mean size) in rev-vdW-DF2, 0.33 (37%) in r²SCAN+rVV10, 0.18 (21%) in optB88-vdW and 0.27 (30%) in RPBE. These are too few for a pass."], "members": [{"member": "none", "rev-vdW-DF2": -4.34, "r²SCAN+rVV10": -4.88, "optB88-vdW": -4.27, "RPBE": -2.62}, {"member": "Si*, 4 in the cell, or 3.7 a nm²", "note": "The Rh–O distance is already 2.55 Å in the minimum before this saddle, as such a bond is stretched in the reactant too. Its own record lists doubts.", "rev-vdW-DF2": -4.44, "r²SCAN+rVV10": -5.05, "optB88-vdW": -4.33, "RPBE": -2.86}, {"member": "Al*, 6 in the cell, or 5.6 a nm²", "note": "The Rh–O distance is already 2.41 Å in the minimum before this saddle, which is past what counts as a bond. Its own record lists doubts.", "rev-vdW-DF2": -4.25, "r²SCAN+rVV10": -4.78, "optB88-vdW": -4.18, "RPBE": -2.57}, {"member": "Cl*, 6 in the cell, or 5.6 a nm²", "note": "Its own record lists doubts. ", "rev-vdW-DF2": -2.76, "r²SCAN+rVV10": -3.33, "optB88-vdW": -2.61, "RPBE": -0.37}, {"member": "CH3*, 8 in the cell, or 7.5 a nm²", "note": "Its own record lists doubts. ", "rev-vdW-DF2": -1.53, "r²SCAN+rVV10": -2.12, "optB88-vdW": -1.25, "RPBE": 1.47}, {"member": "CO*, 8 in the cell, or 7.5 a nm²", "note": "The saddle's mode hardly changes the reacting Rh–C distance, so it's mainly another motion, such as a turn, a slide or an approach to the slab. Its own record lists doubts.", "rev-vdW-DF2": -3.42, "r²SCAN+rVV10": -3.94, "optB88-vdW": -3.22, "RPBE": -0.67}, {"member": "NH*, 8 in the cell, or 7.5 a nm²", "note": "Its own record lists doubts. ", "rev-vdW-DF2": -2.95, "r²SCAN+rVV10": -3.51, "optB88-vdW": -2.89, "RPBE": -1.16}, {"member": "O*, 8 in the cell, or 7.5 a nm²", "note": "Its own record lists doubts. ", "rev-vdW-DF2": -2.34, "r²SCAN+rVV10": -2.88, "optB88-vdW": -2.18, "RPBE": -0.41}, {"member": "B*, 11 in the cell, or 10.3 a nm²", "note": "Its own record lists doubts.", "rev-vdW-DF2": -3.83, "r²SCAN+rVV10": -4.3, "optB88-vdW": -3.81, "RPBE": -2.31}, {"member": "H*, 12 in the cell, or 11.2 a nm²", "note": "Its own record lists doubts.", "rev-vdW-DF2": -3.49, "r²SCAN+rVV10": -4.0, "optB88-vdW": -3.31, "RPBE": -1.64}], "agreement": {"margin": 0.05, "all methods but RPBE": {"on_each_member's_sign": {"agree": 10, "disagree": 0}, "on_each_pair's_order": {"agree": 45, "disagree": 0}}, "all methods": {"on_each_member's_sign": {"agree": 9, "disagree": 1}, "on_each_pair's_order": {"agree": 42, "disagree": 1, "too_close_to_tell": 2}}, "r²SCAN+rVV10 against rev-vdW-DF2": {"on_each_member's_sign": {"agree": 10, "disagree": 0}, "on_each_pair's_order": {"agree": 45, "disagree": 0}, "mean_difference": -0.544, "mean_absolute_difference_as_percent_of_the_mean_size": 16.3, "mean_absolute_difference_in_changes_between_members_as_percent_of_their_mean_size": 4.3}, "optB88-vdW against rev-vdW-DF2": {"on_each_member's_sign": {"agree": 10, "disagree": 0}, "on_each_pair's_order": {"agree": 45, "disagree": 0}, "mean_difference": 0.13, "mean_absolute_difference_as_percent_of_the_mean_size": 3.9, "mean_absolute_difference_in_changes_between_members_as_percent_of_their_mean_size": 8.3}, "RPBE against rev-vdW-DF2": {"on_each_member's_sign": {"agree": 9, "disagree": 1}, "on_each_pair's_order": {"agree": 42, "disagree": 1, "too_close_to_tell": 2}, "mean_difference": 2.02, "mean_absolute_difference_as_percent_of_the_mean_size": 60.6, "mean_absolute_difference_in_changes_between_members_as_percent_of_their_mean_size": 51.1}}}]}